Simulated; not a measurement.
{"formula": "PdTeO4", "space_group": "P2_1/c", "property": "electric field gradients and quadrupole couplings", "method": {"name": "r²SCAN", "program": "dft", "known_error": "In our tests on 74 crystals, none a known magnet or with a U, 83 quadrupole couplings lay typically 10% from the measured ones, but small ones can be far off, and in four salts with nearly degenerate d orbitals Fe's Mössbauer splittings were mostly 1.6 to 3 times too large."}, "notes": ["The gradients are for atoms at rest. Vzz is the tensor's principal value of largest size. A coupling is the size of eQVzz/h, for the isotope's tabulated quadrupole moment Q (Stone, IAEA, INDC(NDS)-0833, 2021). A site's number counts its element's sites in the structure's order.", "Spin–orbit coupling is left out, which can move the gradients at and beside Te. In our tests it moved some heavy elements' by next to nothing, and Bi's in Bi₂Se₃ by over half.", "The gradients are those of the magnetic state, whose order, uneven filling of the orbitals or slight distortion can give a site a gradient or an asymmetry that the structure's symmetry forbids. Where it makes a site's atoms differ, the largest is given. An NQR line leaves out the hyperfine field of that order, which would split it.", "The remaining notes are on the crystal's structure and ground state.", "r²SCAN can choose the wrong magnetic order, or give one to a crystal that really has none."], "caution": "Some of these results are doubtful; see the notes after them.", "structure": {"cell": {"a": 5.729, "b": 4.811, "c": 5.638, "beta": 110.91}, "sites": [["Pd", "2a", 0, 0, 0], ["Te", "2d", 0.5, 0, 0.5], ["O", "4e", 0.1827, 0.1694, 0.3759], ["O", "4e", 0.364, 0.7251, 0.6839]], "relaxed_in": "r²SCAN", "starting_structure": "a calculated one from the Alexandria database"}, "values": {"sites": {"Pd": {"Vzz_1e21_V_per_m2": null}, "Te": {"Vzz_1e21_V_per_m2": -24.1, "asymmetry": 0.14}, "O1": {"Vzz_1e21_V_per_m2": 14.5, "asymmetry": 0.97, "Vzz_axis": "towards a neighbouring Te", "isotope": "17O", "quadrupole_coupling_size_MHz": 8.96, "highest_NQR_line_MHz": 2.38}, "O2": {"Vzz_1e21_V_per_m2": -12.8, "asymmetry": 0.98, "isotope": "17O", "quadrupole_coupling_size_MHz": 7.9, "highest_NQR_line_MHz": 2.1}}}, "ground_state": {"method": "r²SCAN", "program": "dft", "energy_above_hull_meV_per_atom": 68, "magnetic_order": "antiferromagnetic"}, "notes_on_the_results": {"notes": ["In 10²¹ V/m², Vzz comes out as +7.12 (asymmetry 0.39) at Pd. That isn't given as a value, since it's what is left of large parts that cancel, on which our codes have disagreed.", "By Löwdin's projections, O1's p orbital along the axis of Vzz holds 1.43 electrons, and the two across it 1.79 each on average; O2's p orbital along the axis of Vzz holds 1.89 electrons, and the two across it 1.58 each on average. These counts move charge from anions to cations, so they compare only between sites with like neighbours, and to about 0.03 electron. In our tests such counts followed large changes of a gradient, but not always those of about 10%.", "Where the asymmetry is near 1, Vzz's sign and axis say little.", "The remaining notes are on the crystal's structure and ground state.", "Learned potentials relaxed some other structures of this formula and put them higher, and DFT didn't calculate them, so one may still be lower.", "Without a U, the gap in r²SCAN of a compound with moments on an open d shell can be several times too narrow."]}, "run_times": {"this_property": ["r²SCAN single point with electric field gradients (24 atoms, 144 k-points, spin-polarised): 28 s on 16 vCPUs (AMD EPYC).", "r²SCAN single point (24 atoms, 144 k-points, spin-polarised): 35 s on 16 vCPUs (AMD EPYC).", "Together these used 17 vCPU-minutes."]}}